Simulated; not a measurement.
{"what": "the Al 2p XPS line, atom by atom", "series": ["the Al 2p line in this stack, by the atom's bonds and depth, with typical atoms of the commonest and the most unlike bondings"], "stack": "amorphous Al₂O₃ on amorphous InGaZnO₄", "model": "The clean cell has 270 atoms and is 11.0 × 11.0 Å in the plane. It repeats 14 Å of amorphous InGaZnO₄ and 11 Å of amorphous Al₂O₃, with no vacuum. The periodic stack has 14 Å of amorphous InGaZnO₄ and 11 Å of amorphous Al₂O₃, with two abrupt interfaces and no hydrogen. Both glasses were melted and quenched together, with walls to keep their cations from mixing, on the learned potential NEP89, and then annealed on the learned potential PET-MAD, while a restraint kept the layers from polarising along the normal. This one was chosen from 8 that r²SCAN relaxed, by their energies, gaps, built-in fields and odd coordinations. r²SCAN aged it by keeping whichever of 630 local disturbances lowered it, and relaxed its atoms and its period at a fixed area. The disorder of so small a cell leaves a built-in field of about 0.4 V/nm in the amorphous InGaZnO₄, in r²SCAN. It is one model of many possible local structures.", "method": "XPS binding energies by ΔSCF in VASP 6.6.1, with plane waves to 420 eV and PAW potentials, in the screened hybrid HSE06, the meta-GGA r²SCAN and the GGA PBEsol, each self-consistent. A binding energy is the total energy with one core electron taken from one atom, less the ground state's, with the atoms held. The valence electrons relax about the hole. The hole is spherical and has no spin, and the other core electrons are frozen, so there are no multiplets, spin–orbit splittings, satellites or widths. The structures were relaxed beforehand in our DFT code's HSE06. The runs have the one k-point (¼, ¼, ¼). The electron leaves the cell, and the hole's periodic images are removed by this study's own solution of Komsa and Pasquarello's model, with the layers' calculated optical permittivities. That leaves a lone hole at its nearest interface, with the thick layer on each side going on for ever, and with any layer of under 8.5 Å between them as it is. No layer has free carriers. The PAW files are Al_GW, Ga_d, In_d, O and Zn. VASP's warning from BRMIX comes once, as a charged cell's run starts from neutral atoms' densities, and is harmless there. Where mixing didn't settle, a run went on by direct minimisation, and any error from FEXCP is that first try's.", "known_errors": "Against measurements, this study's HSE06 values (r²SCAN's at metals) were off on average by 0.32 eV (28.4%) in 55 shifts of atoms at interfaces or defects (with the right sign in 50 of the 51 of 0.3 eV or more), 0.33 eV (12.1%) in 16 shifts between layers (with the right sign in 16 of the 16 of 0.3 eV or more) and 0.42 eV (42% of a typical shift of 1 eV) in 38 lines counted from another element's or from a metal's Fermi level. Our marks are 25% with nine right signs in ten for each of the first two groups, and 0.5 eV for the third. By those, the first misses. Without GeO₂'s values, whose miss led us to change Ge's PAW file, the first group was 0.29 eV (26.6%) off, and the first misses. 49 more measured values have no calculated one. A measured peak's assignment to a bonding is itself often inferred, and some were measured on another shell, as Ga's and Ge's 3d. As a test of the frozen core, HSE06's shifts between gas molecules were set against all-electron ΔSCF in PySCF: Al 2p was, on average over 2 shifts, 0.15 eV (12%) off. In r²SCAN, a cell of twice the area moved six shifts in three clean stacks by up to 0.04 eV (4% of a shift of 1 eV), and a 4 × 4 mesh of k-points by up to 0.01. A shift between two layers includes this model's interface dipole. Its error can only be judged from the band offsets, which have the functional's own error too. In our DFT code's HSE06 its barrier for holes from amorphous InGaZnO₄ into amorphous Al₂O₃, as a mean over its interfaces, is 1.21 eV (127%) under one laboratory's measurement, and has the opposite sign, so which side's band edge is the higher is probably wrong here.", "conventions": "A shift is positive where the binding energy is higher, and counts from a layer's mean line in the clean stack: Al 2p from that of the amorphous Al₂O₃. A mean line is that of the layer's regular inner atoms, with their mean initial state and the mean screening of up to three of them. A shift's initial-state part is that of the core's Kohn–Sham level in the ground state, and its final-state part is the rest, which comes from how the hole is screened. Where both layers have an element, each atom's shift counts from the layer in which it lies. No shift between the two layers is given, since this model's interface dipole is probably far from a real stack's. Each binding energy is calculated as a difference from the same line in a gas, and put on an absolute scale by the measured Al 2p at 79.33 eV in Al(C₅H₇O₂)₃ (as given in Schaaf, Lawrence Berkeley Laboratory preprint LBL-4176, 1975, on an old scale that is probably about 0.2 eV low). A shift uses no measured value. The valence edge of amorphous InGaZnO₄ is its bulk's, at the layer's middle in the clean stack, in each functional's own bands, and a crystal's includes spin–orbit coupling. Its distance from this cell's last filled level is our DFT code's, with r²SCAN's for PBEsol. A measurement from the Fermi level is higher by that level's height over the edge. An IAO charge is an atom's charge in our DFT code's intrinsic atomic orbitals, in HSE06, without the hole. Atoms keep their numbers in the clean stack. A depth counts from the plane that divides two layers, which an interface's own atoms can lie on either side of. Interface 1 is amorphous InGaZnO₄ under amorphous Al₂O₃. Interface 2 is amorphous InGaZnO₄ over amorphous Al₂O₃.", "mean_lines": [{"line": "Al 2p", "layer": "amorphous Al₂O₃", "inner_atoms": 25, "of_which_a_hole_counts_in_the_mean": 3, "shift_eV": "the zero", "standard_deviation_of_their_initial_state_shifts_in_PBEsol_eV": 0.38, "slope_of_the_layer's_initial_state_shifts_along_z_in_PBEsol_eV_per_nm": 0.22, "part of the line that is screening by the other layers, in the continuum model, eV": -0.04}], "atoms_with_a_hole": [{"atom": "Al149", "place": "0.1 Å into the amorphous InGaZnO₄ from interface 1", "bonds_angstrom": {"O105": 1.748, "O204": 1.766, "O134": 1.807, "O130": 1.815, "O82": 2.184}, "iao_charge": 1.29, "Al 2p shift, eV": {"HSE06": -0.97, "r²SCAN": -0.97, "PBEsol": -0.94}, "parts_of_PBEsol's_shift_eV": {"initial_state": -0.77, "final_state": -0.17}}, {"atom": "Al153", "place": "1.9 Å into the amorphous Al₂O₃ from interface 1", "bonds_angstrom": {"O240": 1.776, "O202": 1.778, "O254": 1.82, "O226": 1.944, "O82": 1.947}, "iao_charge": 1.31, "Al 2p shift, eV": {"HSE06": -0.29, "r²SCAN": -0.3, "PBEsol": -0.29}, "parts_of_PBEsol's_shift_eV": {"initial_state": -0.25, "final_state": -0.04}}, {"atom": "Al171", "place": "2.5 Å into the amorphous Al₂O₃ from interface 1", "bonds_angstrom": {"O229": 1.852, "O134": 1.876, "O210": 1.883, "O228": 1.901, "O205": 1.999, "O82": 2.039}, "iao_charge": 1.25, "Al 2p shift, eV": {"HSE06": -0.16, "r²SCAN": -0.14, "PBEsol": -0.18}, "parts_of_PBEsol's_shift_eV": {"initial_state": -0.04, "final_state": -0.14}}, {"atom": "Al145", "place": "5.3 Å into the amorphous Al₂O₃ from interface 1", "bonds_angstrom": {"O137": 1.794, "O71": 1.841, "O199": 1.871, "O219": 1.874, "O211": 1.93}, "iao_charge": 1.31, "Al 2p shift, eV": {"HSE06": 0.0, "r²SCAN": 0.0, "PBEsol": 0.0}, "parts_of_PBEsol's_shift_eV": {"initial_state": 0.03, "final_state": -0.03}}, {"atom": "Al167", "place": "5.5 Å into the amorphous Al₂O₃ from interface 1", "bonds_angstrom": {"O234": 1.718, "O201": 1.723, "O220": 1.764, "O213": 1.773}, "iao_charge": 1.38, "Al 2p shift, eV": {"HSE06": -0.4, "r²SCAN": -0.41, "PBEsol": -0.35}, "parts_of_PBEsol's_shift_eV": {"initial_state": -0.44, "final_state": 0.09}}, {"atom": "Al141", "place": "4.7 Å into the amorphous Al₂O₃ from interface 2", "bonds_angstrom": {"O211": 1.814, "O111": 1.836, "O108": 1.87, "O233": 1.899, "O219": 2.025}, "iao_charge": 1.31, "Al 2p shift, eV": {"HSE06": 0.44, "r²SCAN": 0.44, "PBEsol": 0.39}, "parts_of_PBEsol's_shift_eV": {"initial_state": 0.46, "final_state": -0.07}}, {"atom": "Al177", "place": "1.9 Å into the amorphous Al₂O₃ from interface 2", "bonds_angstrom": {"O222": 1.739, "O194": 1.777, "O214": 1.777, "O267": 1.802}, "iao_charge": 1.36, "Al 2p shift, eV": {"HSE06": 0.05, "r²SCAN": 0.01, "PBEsol": 0.04}, "parts_of_PBEsol's_shift_eV": {"initial_state": 0.06, "final_state": -0.02}}, {"atom": "Al143", "place": "0.6 Å into the amorphous Al₂O₃ from interface 2", "bonds_angstrom": {"O118": 1.88, "O96": 1.883, "O86": 1.913, "O136": 1.917, "O92": 1.921, "O89": 2.201}, "iao_charge": 1.23, "Al 2p shift, eV": {"HSE06": 0.49, "r²SCAN": 0.47, "PBEsol": 0.4}, "parts_of_PBEsol's_shift_eV": {"initial_state": 0.62, "final_state": -0.22}}, {"atom": "Al155", "place": "0.1 Å into the amorphous Al₂O₃ from interface 2", "bonds_angstrom": {"O120": 1.8, "O252": 1.837, "O94": 1.877, "O88": 1.883, "O99": 1.962}, "iao_charge": 1.23, "Al 2p shift, eV": {"HSE06": 0.21, "r²SCAN": 0.18, "PBEsol": 0.15}, "parts_of_PBEsol's_shift_eV": {"initial_state": 0.35, "final_state": -0.2}}], "agreement_of_the_functionals_on_those_shifts": {"margin": 0.1, "all methods": {"on_each_atom's_sign": {"agree": 7, "disagree": 0, "too_close_to_tell": 2}, "on_each_pair's_order": {"agree": 33, "disagree": 0, "too_close_to_tell": 3}}, "r²SCAN against HSE06": {"on_each_atom's_sign": {"agree": 7, "disagree": 0, "too_close_to_tell": 2}, "on_each_pair's_order": {"agree": 34, "disagree": 0, "too_close_to_tell": 2}, "mean_difference": -0.01, "mean_absolute_difference_as_percent_of_the_mean_size": 4.3, "mean_absolute_difference_in_changes_between_atoms_as_percent_of_their_mean_size": 4.0}, "PBEsol against HSE06": {"on_each_atom's_sign": {"agree": 7, "disagree": 0, "too_close_to_tell": 2}, "on_each_pair's_order": {"agree": 33, "disagree": 0, "too_close_to_tell": 3}, "mean_difference": -0.0167, "mean_absolute_difference_as_percent_of_the_mean_size": 10.3, "mean_absolute_difference_in_changes_between_atoms_as_percent_of_their_mean_size": 9.9}}, "PBEsol's initial-state shifts of all the Al atoms, with no hole": [{"layer": "amorphous Al₂O₃", "bonded_to": "four O", "atoms": 21, "mean_eV": -0.04, "range_eV": [-0.64, 0.72]}, {"layer": "amorphous Al₂O₃", "bonded_to": "five O", "atoms": 23, "mean_eV": 0.07, "range_eV": [-0.77, 0.8]}, {"layer": "amorphous Al₂O₃", "bonded_to": "six O", "atoms": 8, "mean_eV": -0.11, "range_eV": [-0.95, 0.62]}], "median minutes for one hole on 32 CPUs, with each functional starting from the last one's orbitals": {"PBEsol": 5.3, "r²SCAN": 4.7, "HSE06": 56.2}, "run_times": ["single points of the ground state in VASP, in PBEsol, then r²SCAN, then HSE06 (270 atoms): 6,063 s on 32 vCPUs (AMD EPYC).", "single points with a core hole in VASP, in PBEsol, then r²SCAN, then HSE06, 9 runs (270 atoms): 3,153 to 8,145 s each on 32 vCPUs (AMD EPYC, Intel Xeon)."]}